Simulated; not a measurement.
{"property": "adsorption energy", "adsorbate": "NH", "adsorbate_name": "imidogen", "adsorbate_formula": "HN", "surface": "bare Rh(111)", "series": ["Adsorption of NHx on bare Rh(111), changing the number of H", "Adsorption of NH on the close-packed faces of bare metals, changing the metal"], "definition": "The energy of the slab with one adsorbate, less those of the relaxed clean slab and the free adsorbate, so that a negative one means binding. It has no zero-point, thermal or spin–orbit term.", "method": "Plane-wave PAW DFT, with a dipole correction and Gaussian smearing of 0.2 eV, extrapolated to none. r²SCAN+rVV10 relaxed the slabs at a cutoff of 570 eV with a shifted 2×2 mesh, and their energies are single points with a Γ-centred 3×3 mesh. rev-vdW-DF2, vdW-DF2 and RPBE each relaxed the lowest structure and its references again, with no search of its own (so a looser form may be lower in it) and with the slab scaled to its own lattice, at 510 eV (570 for vdW-DF2). The free adsorbate is in a box, at Γ with 0.01 eV of smearing. The DFT code's cutoffs are the middle of a smooth edge, and its single points have its search for lower electronic states. The slab's runs have no spin, though r²SCAN+rVV10 would lower the clean one's free energy at this smearing by 0.10 eV by making it magnetic, which is probably an artefact.", "slab": "The slab was cut from the bulk crystal, with 4 atomic layers. The lowest 2 are held at the bulk's places. Its cell has 64 Rh, and one adsorbate on one side, which is 1.01 per nm².", "search": "The learned potential PET-MAD with D3 and another learned potential proposed poses from 208 starts and 24 further moves. DFT took a few steps in 6 trials, and went on to relax 2. The search was for the whole molecule, and didn't look for its reactions, whose products may lie much lower. Starts were put in contact, so a barrier may lie between the gas and a structure here.", "known_errors": "Against 21 measured energies of atoms, CH₃, CO and NO on late transition metals, most at a higher coverage than ours, r²SCAN+rVV10 failed our check. It missed them by 0.55 eV on average (23% of their mean), always binding too strongly, and changes between like cases by 0.14 eV (38%). The other methods' errors in the energies were 20% in rev-vdW-DF2, 8% in vdW-DF2 and 8% in RPBE. For CO and NO alone r²SCAN+rVV10's error was 51%, and it put CO on another site on 4 of 5 metals where it is measured on top. Against the RPA on its own structures, on Cu, Ru, Mo and TiN, r²SCAN+rVV10 bound molecules more strongly by 0.42 eV on average (44%, in 38 cases), and atoms and radicals by 0.45 eV (12%, in 17). rev-vdW-DF2 did so by 21% and 13%. In 70 random cases, two searches that were at least as thorough as this one differed by over 0.05 eV in five (by up to 1.2 eV, or about 50%), and in a sixth only one of them found a minimum with the molecule whole. So a lower structure is missed in a few per cent or more. In 25 cases, 1.3 to 2 times the area moved the energy by 0.02 eV on average (1%), and 0.19 at most. On ten metallic faces two more held layers moved CO's and O's energies by 0.06 eV on average (2%), and by 0.13 at most.", "adsorption_energy_eV": {"r²SCAN+rVV10": -4.66, "rev-vdW-DF2": -4.79, "vdW-DF2": -4.07, "RPBE": -4.13}, "agreement": "The 4 functionals agree on the sign. They span 0.72 eV, or 15% of r²SCAN+rVV10's value.", "in_r²SCAN+rVV10": {"geometry": {"about": "A bond here is a distance within 0.4 Å of the sum of two covalent radii, or 0.3 Å with H.", "binding": "Its N is bonded to 3 Rh of the surface, in a hollow with no atom of the next layer beneath it.", "bonds_to_the_surface": {"adsorbate N to surface Rh": {"ang": [1.96, 1.97, 1.97], "bond_index_ICOBI": [0.58, 0.58, 0.57]}}, "height_of_its_lowest_N_over_the_outermost_Rh_ang": 1.26, "its_most_changed_bonds_free_and_adsorbed_ang": {"N–H": [[1.04, 1.019]]}, "largest_move_in_the_slab_but_for_H_ang": {"Rh": 0.12}, "shortest_distance_to_its_periodic_images_ang": 10.71}, "parts_of_the_energy_eV": {"straining_the_slab": 0.21, "straining_the_adsorbate": 0.01, "joining_the_two_in_those_shapes": -4.88}, "rVV10's_term_within_the_whole_eV": -0.15, "bader_charges_e": {"net_on_the_adsorbate's_atoms": -0.53, "at_its_closest_bonds_before_and_after": {"adsorbate N": [-0.32, -0.95], "surface Rh": [-0.06, 0.17]}}, "dipole_of_the_free_adsorbate_debye": 1.52, "work_function_clean_and_covered_eV": [5.23, 4.92], "d_band_centre_of_the_clean_site_from_the_fermi_level_eV": {"Rh": -1.91}, "moments_muB": {"free_adsorbate": 2.0, "clean_slab": 0.0, "slab_with_the_adsorbate": 0.0, "of_which_on_the_adsorbate_by_hirshfeld": 0.0}, "vibrations": {"about": "Harmonic and unscaled. The slab is fixed. Modes against the surface are rough, and those under 100 cm⁻¹ aren't listed.", "free_per_cm": [3262], "adsorbed_per_cm": [3456, 734, 732, 560, 430, 418], "change_of_zero_point_energy_on_adsorption_eV": 0.19}, "other_relaxed_structures": [{"binding": "Its N is bonded to 3 Rh of the surface, in a hollow with an atom of the next layer beneath it.", "closest_bonds": ["adsorbate N to surface Rh, 1.96 Å", "adsorbate N to surface Rh, 1.96 Å"], "energy_from_the_same_zero_eV": -4.62}], "structure": {"about": "In Å, from the slab's nearest atom, with z along the outward normal.", "cell_ang": [[10.714, 0.0, 0.0], [-5.357, 9.279, 0.0], [0.0, 0.0, 23.0]], "adsorbate": ["N 1.37 -0.79 1.16", "H 1.36 -0.79 2.18"], "nearest_atoms_of_the_slab": ["Rh 0.00 0.00 0.00", "Rh 2.74 -0.01 -0.01", "Rh 1.38 -2.37 -0.01", "Rh 1.37 2.35 -0.11", "Rh -1.35 -2.37 -0.11", "Rh 4.11 -2.37 -0.11", "Rh 1.38 0.74 -2.27", "Rh 0.04 -1.57 -2.27", "Rh 2.71 -1.57 -2.27", "Rh -2.63 -0.02 -0.11"]}}, "as_the_other_functionals_relaxed_it": {"rev-vdW-DF2": {"lattice_longer_by_percent": 0.6, "bond_from_its_N_to_Rh_ang": 1.97}, "vdW-DF2": {"lattice_longer_by_percent": 4.3, "bond_from_its_N_to_Rh_ang": 2.01}, "RPBE": {"lattice_longer_by_percent": 1.7, "bond_from_its_N_to_Rh_ang": 1.98}}, "orbital_levels_from_the_vacuum_eV": {"about": "An empty level within 1.2 eV of the vacuum is left out.", "r²SCAN+rVV10": {"free_adsorbate": {"highest_filled": -8.48, "lowest_empty": -3.37}}}, "runs_below": "They are those on the slab with its adsorbate, and any that ran out of memory. The references' had like inputs, and are left out with their warnings. The first steps were stopped after six on purpose, which the DFT code can call a failure.", "run_times": ["relaxations with a learned potential, and not DFT (66 atoms): 14 s on one shared H100.", "search for poses with the learned potential PET-MAD-S 1.6.0 and D3 (66 atoms): 358 s on 16 vCPUs (AMD EPYC).", "r²SCAN+rVV10 first steps from several poses in the DFT code, 2 runs (66 atoms): 453 to 613 s each on 8 vCPUs (Intel Xeon).", "r²SCAN+rVV10 forces at displaced structures, for vibrations, in the DFT code (66 atoms): 1,000 s on 8 vCPUs (Intel Xeon).", "r²SCAN+rVV10 single point, 2 runs (66 atoms): 341 to 565 s each on 8 vCPUs (AMD EPYC).", "rev-vdW-DF2 relaxation (66 atoms): 87 s on 8 vCPUs (AMD EPYC).", "rev-vdW-DF2 single point (66 atoms): 79 s on 8 vCPUs (AMD EPYC).", "vdW-DF2 relaxation (66 atoms): 154 s on 8 vCPUs (AMD EPYC).", "vdW-DF2 single point (66 atoms): 249 s on 8 vCPUs (Intel Xeon).", "RPBE relaxation (66 atoms): 91 s on 8 vCPUs (Intel Xeon).", "RPBE single point (66 atoms): 98 s on 8 vCPUs (AMD EPYC)."]}